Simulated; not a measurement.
{"formula": "Ni14RuGe", "space_group": "Amm2", "property": "band gap", "method": {"name": "HSE06, without phonons or spin–orbit coupling", "program": "dft", "known_error": "In our tests HSE06 closed several narrow gaps, of up to 0.3 eV, and an optical one of 0.75 eV. A zero can also be false where the real crystal has a lower symmetry."}, "notes": ["The remaining notes are on the crystal's structure and ground state.", "r²SCAN can give a metal moments that are too large, or that the real one lacks, and can choose the wrong order."], "caution": "The crystal's structure or ground state is in some doubt; see the notes after the results.", "values": {"band_gap_eV": 0.0}, "structure": {"cell": {"a": 8.145, "b": 4.955, "c": 8.687}, "sites": [["Ni", "2a", 0, 0, 0], ["Ni", "2a", 0, 0, 0.5001], ["Ni", "4c", 0.2448, 0, 0.165], ["Ni", "4c", 0.2482, 0, 0.6663], ["Ni", "4d", 0, 0.2494, 0.7489], ["Ni", "4e", 0.5, 0.2476, 0.079], ["Ni", "8f", 0.2452, 0.2501, 0.4168], ["Ru", "2b", 0.5, 0, 0.328], ["Ge", "2b", 0.5, 0, 0.8292]], "relaxed_in": "r²SCAN", "starting_structure": "a calculated one from the Alexandria database"}, "ground_state": {"method": "r²SCAN", "program": "dft", "energy_above_hull_meV_per_atom": 66, "band_gap_eV": 0.0, "magnetic_order": "ferromagnetic"}, "notes_on_the_results": {"notes": ["Neither spin has a gap at the Fermi level in HSE06.", "HSE06's result is from a start with a U on the d or f orbitals (but none in the result), which ends 3 meV per atom below the usual start, with no atom moved.", "The remaining notes are on the crystal's structure and ground state.", "The ground state leaves out spin–orbit coupling, which is strong on Ru, and can change or remove the moments, and with them the order and any gap."]}, "run_times": {"this_property": ["HSE06 single point with band energies, 2 runs (16 atoms, 108 k-points, bands at 11 k-points, spin-polarised): 7.0 to 7.3 min each on 16 vCPUs (Intel Xeon).", "HSE06 single point (16 atoms, 108 k-points, spin-polarised): 6.1 min on 16 vCPUs (Intel Xeon).", "Together these used 5.4 vCPU-hours."]}}